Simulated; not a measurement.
{"formula": "Mg2SiO4", "space_group": "Pnma", "property": "the gap and the moments in a hybrid functional", "method": {"name": "a hybrid functional, starting from the crystal as relaxed in r²SCAN", "program": "dft", "settings": {"hybrid": "r2SCAN0"}, "run_in": "r²SCAN0", "as_run": ["The DFT code calculated the crystal as relaxed in r²SCAN, with no atom moved, in r²SCAN0, which has 25% exact exchange at every range, with the rest of exchange and correlation from r²SCAN."], "in_general": "Bands and any moments are made self-consistent in the hybrid from the ground state's magnetic order, with atoms held and without spin–orbit coupling. The less a crystal screens, the more exact exchange it needs. In our tests against 125 nonmagnetic solids' measured gaps, HSE06 was mostly nearer where PBE0 gave under 5 eV, which averaged 0.5 too wide. PBE0 was nearer above. Beyond 6.5 eV both fell short. The DFT code gives the levels and the moments, and our own scripts find the band edges among them."}, "notes": ["The DFT code calculated the crystal as relaxed in r²SCAN, with no atom moved, in r²SCAN0, which has 25% exact exchange at every range, with the rest of exchange and correlation from r²SCAN."], "structure": {"cell": {"a": 10.183, "b": 5.974, "c": 4.752}, "sites": [["Mg", "4a", 0, 0, 0], ["Mg", "4c", 0.2233, 0.25, 0.4911], ["Si", "4c", 0.4062, 0.25, 0.9259], ["O", "4c", 0.0535, 0.25, 0.722], ["O", "4c", 0.4084, 0.25, 0.266], ["O", "8d", 0.163, 0.5326, 0.2765]], "relaxed_in": "r²SCAN", "starting_structure": "a measured one from the Crystallography Open Database"}, "values": {"band_gap_by_r²SCAN0_in_eV": 7.91}, "notes_on_the_results": {"notes": ["Band gap (r²SCAN0): 7.91 eV, direct, at Γ. r²SCAN's own gap is 5.66 eV, and direct."]}, "run_times": {"this_calculation": ["r²SCAN0 single point with band energies (28 atoms, 16 k-points, bands at 4 k-points): 68 s on 16 vCPUs (AMD EPYC)."]}}